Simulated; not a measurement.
{"formula": "C8H8Ag2N4O5S", "space_group": "P-1", "property": "effective masses", "method": {"name": "r²SCAN+rVV10 without spin–orbit coupling or phonons, as the bare bands' conductivity masses, averaged over each edge's carriers at 300 K", "program": "The DFT code and BoltzTraP2 26.3.1"}, "notes": ["A carrier's mass is the harmonic mean over directions.", "The distance to the next band is the least at one k-point, among the states within 0.1 eV of the edge.", "A density-of-states mass gives the effective density of states at 300 K, and can lie under the conductivity mass where a band isn't parabolic.", "Values are capped at 50 mₑ. A heavier mass is only rough, and the interpolation's noise can make it far too light.", "Coordinates of k are in the reciprocal axes of the conventional cell.", "The remaining notes are on the crystal's structure and ground state.", "r²SCAN+rVV10 puts Cu's and Ag's filled d levels too high, so such a compound's gap is typically 0.6 to 1.1 eV too narrow, and can close."], "caution": "Some of these results are doubtful; see the notes after them.", "structure": {"cell": {"a": 7.318, "b": 8.234, "c": 10.942, "alpha": 66.75, "beta": 89.49, "gamma": 68.16}, "sites": [["Ag", "2i", 0.1012, 0.1731, 0.4314], ["Ag", "2i", 0.2341, 0.3599, 0.6295], ["C", "2i", 0.0595, 0.7182, 0.8614], ["C", "2i", 0.1677, 0.6075, 0.9909], ["C", "2i", 0.2953, 0.4178, 0.0229], ["C", "2i", 0.3082, 0.3572, 0.9185], ["C", "2i", 0.412, 0.286, 0.1574], ["C", "2i", 0.4267, 0.7817, 0.6298], ["C", "2i", 0.456, 0.3528, 0.2464], ["C", "2i", 0.4843, 0.0848, 0.2035], ["O", "2i", 0.0743, 0.8309, 0.1901], ["O", "2i", 0.1091, 0.8652, 0.3981], ["O", "2i", 0.1424, 0.5567, 0.4022], ["O", "2i", 0.2677, 0.98, 0.9946], ["O", "2i", 0.3986, 0.6807, 0.3276], ["N", "2i", 0.0693, 0.648, 0.7695], ["N", "2i", 0.1969, 0.4676, 0.7976], ["N", "2i", 0.3505, 0.9705, 0.5964], ["N", "2i", 0.3979, 0.0373, 0.6791], ["H", "2i", 0.0402, 0.1316, 0.1712], ["H", "2i", 0.1454, 0.6695, 0.0637], ["H", "2i", 0.1618, 0.0524, 0.9165], ["H", "2i", 0.2041, 0.9214, 0.069], ["H", "2i", 0.3879, 0.739, 0.5551], ["H", "2i", 0.4131, 0.2155, 0.9327], ["H", "2i", 0.4075, 0.5043, 0.2236], ["H", "2i", 0.4461, 0.0193, 0.1447], ["S", "2i", 0.1844, 0.7326, 0.331]], "relaxed_in": "r²SCAN+rVV10", "starting_structure": "a measured one from the Crystallography Open Database"}, "values": {"electron_mass_mₑ": 7.8, "electron_masses_by_direction_mₑ": {"at 3° from [1−11]": 3.0, "at 20° from a": 22, "at 24° from b": "over 50"}, "electron_mass_within_layers_mₑ": 5.3, "electron_density_of_states_mass_mₑ": 12, "effective_density_of_conduction_states_at_300_K_per_cm3": 1.1e+21, "conduction_bottom_at": "near k = (−0.47, 0.13, 0.5)", "distance_to_the_next_conduction_band_eV": 0.0, "hole_mass_mₑ": 16, "hole_masses_by_direction_mₑ": {"at 8° from a": 8.8, "at 16° from [1−11]": 23, "at 21° from [1−1−1]": 35}, "hole_mass_within_layers_mₑ": 13, "hole_density_of_states_mass_mₑ": 13, "effective_density_of_valence_states_at_300_K_per_cm3": 1.1e+21, "valence_top_at": "near k = (−0.47, 0.13, 0.5)", "distance_to_the_next_valence_band_eV": 0.08}, "ground_state": {"method": "r²SCAN+rVV10", "program": "dft", "energy_above_hull_meV_per_atom": 308, "magnetic_order": "none"}, "notes_on_the_results": {"notes": ["Electrons, whose edge lies at a point near k = (−0.47, 0.13, 0.5): 3.01 mₑ at 3° from [1−11], 21.5 at 20° from a and 170 at 24° from b, with a harmonic mean of 7.80. Within the layers the mass runs from 3.01 mₑ at 3° from [1−11] to 21.5 at 20° from a, with a harmonic mean of 5.29. Their density-of-states mass, with all bands and valleys, is 12.4 mₑ. At the edge's own wavevector, the next band lies 0.04 eV higher. Among the states within 0.1 eV of the edge, that vertical distance falls to zero.", "The gap of these bands, 1.36 eV, is well under HSE06's with spin–orbit coupling, 2.47, so their edges may be other states than the real ones, or have other shapes."], "on_the_method": {"known_error": "We have no test on bands as narrow as its electrons' and holes', whose masses depend strongly on the functional, and whose real carriers often hop as small polarons."}}, "run_times": {"this_property": ["r²SCAN+rVV10 single point with band energies, 7 runs (56 atoms, 24 k-points): from 13 s (bands at 2 k-points) to 63 s (bands at 320 k-points) on 16 vCPUs (AMD EPYC), summing to 4.6 min.", "BoltzTraP2, band interpolation and Boltzmann transport (56 atoms, 6 bands, 583 irreducible k-points): 19 s on 4 vCPUs (AMD EPYC).", "Together these used 75 vCPU-minutes."]}}